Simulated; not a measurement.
{"fragment": "HCN", "formula": "CHN", "face": "Rh(111)", "about": "Part of a network of reactions for the thermal atomic layer deposition of Rh on itself. The slab was cut from the crystal at rev-vdW-DF2's lattice (a = 3.811 Å), and is 6.6 Å thick, with its lowest 50% of atoms held. In rev-vdW-DF2's tests of this slab with Cl, CO and an adatom, a finer k-mesh than the energies' moved an energy of adsorption by up to 0.01 eV (0.6%), a wider cell (where the site was the same) by 0.04 eV (2.1%), and more held layers by 0.06 eV (3.0%), where the percentages are of those energies' mean size. The clean slab has no moment in rev-vdW-DF2, but r²SCAN+rVV10 has a magnetic state that is 3 meV an atom lower, which isn't used.", "method": "Plane-wave PAW DFT. rev-vdW-DF2 made the structures and vibrations, from starts that learned potentials proposed, and r²SCAN+rVV10, optB88-vdW and RPBE are single points on those structures. optB88-vdW is close kin to rev-vdW-DF2, so their agreement shows little, and RPBE has no dispersion, so it binds large fragments too weakly. A star marks what is adsorbed. Each fragment is alone in its cell on a clean face, where a film that grows is crowded and rough. Energies are electronic, with no zero-point energy unless they say so. The slab is Rh64, with its lowest 32 atoms held, in a cell of 1.01 nm² by 22.5 Å, with a dipole correction. Its k-mesh is 2×2 shifted for structures and 3×3 shifted for energies, which are extrapolated from a Gaussian smearing of 0.2 eV. Each energy had a search for lower electronic states. rev-vdW-DF2's also tested for a magnet, and the other methods have spin only where it found one. Free molecules and solids were relaxed in rev-vdW-DF2 too, in cells and meshes of their own, and each method has one cutoff for them and the slab. Atoms count as bonded within 1.22 times the sum of their covalent radii plus 0.1 Å, and hollows of different stacking aren't told apart. Wavenumbers are with the slab held still, so by the reduced mass the stretch of a bond to one of its atoms is too low, by up to about half where that atom is much the lighter.", "search": "The learned potential PET-MAD relaxed 40 starts, which were made by docking it at random sites. It then tried 16 changes to the lowest. Another learned potential relaxed 48 more starts. DFT relaxed 5 of the proposed structures.", "known_errors": ["Against 9 binding energies of H, O and small molecules on Ru, Rh and Ir, derived from measurements, the mean absolute error was 0.33 eV (29% of the mean size) in rev-vdW-DF2, 0.49 (43%) in r²SCAN+rVV10, 0.33 (29%) in optB88-vdW and 0.29 (25%) in RPBE. In rev-vdW-DF2, all of them were too strong. RPBE's error is mostly that of NH₃ and two alkanes, which it binds too weakly or not at all. In rev-vdW-DF2, 7 differences between them of over 0.2 eV (0.61 on average) were 25% off, and 100% had the right sign. So rev-vdW-DF2 missed our pass mark (0.2 eV and 25%, with differences under 50% off and 85% right in sign). Trends between faces are barely tested. No measured case had a halogen, a precursor or a large ligand, or was on Mo or a compound.", "A random 75 early fragments were searched again, about three times as hard and from another seed. In rev-vdW-DF2 that found a state over 0.1 eV lower (3% of a mean formation energy) in 6 of them, by at most 0.8 eV. The larger ones among them had had about 50 to 65 starts on PET-MAD, where later ones have 112."], "adsorption_energy_eV": {"reaction": "HCN(g) → HCN*", "rev-vdW-DF2": -1.53, "r²SCAN+rVV10": -1.79, "optB88-vdW": -1.42, "RPBE": -0.79, "range": "1.00 eV, 72% of their mean size (0.37 eV without RPBE)", "signs": "agree"}, "formation_energy_eV": {"reaction": "CH4(g) + NH3(g) → HCN* + 3 H2(g)", "rev-vdW-DF2": 1.68, "r²SCAN+rVV10": 1.79, "optB88-vdW": 1.68, "RPBE": 2.41, "range": "0.73 eV, 39% of their mean size (0.11 eV without RPBE)", "signs": "agree"}, "desorption": {"about": "Whole, by detailed balance with an ideal gas, assuming that every collision sticks with no barrier, on 15 sites a nm². It may react sooner. The adsorbate's atoms vibrate harmonically on a rigid slab, with imaginary modes and those under 50 cm⁻¹ raised to that, which understates the entropy of what is loosely bound.", "°C": [200, 300, 400], "rev-vdW-DF2_zero_point_change_on_adsorbing_eV": 0.05, "free_energy_of_adsorption_at_10_Pa_eV": {"rev-vdW-DF2": [-0.31, -0.06, 0.19], "r²SCAN+rVV10": [-0.57, -0.32, -0.07], "optB88-vdW": [-0.2, 0.06, 0.31], "RPBE": [0.43, 0.69, 0.94]}, "log10_rate_constant_per_s": {"rev-vdW-DF2": [0.9, 3.6, 5.5], "r²SCAN+rVV10": [-1.9, 1.4, 3.6], "optB88-vdW": [2.1, 4.7, 6.4], "RPBE": [8.8, 10.2, 11.1], "range": [10.7, 8.8, 7.5], "range_without_RPBE": [4.0, 3.3, 2.8]}}, "in_rev-vdW-DF2": {"bonded": "C to 2 Rh; N to 2 Rh", "bonds_to_the_slab_Å": {"C1–Rh(s)": [2.02, 2.17], "N3–Rh(s)": [1.99, 2.14]}, "own_bonds_Å": {"C1–H2": 1.1, "C1–N3": 1.31}, "bader_charge_e": -0.48, "bader_charges_e": {"C1": 0.35, "H2": 0.11, "N3": -0.94}, "work_function_eV": {"clean": 5.43, "with_it": 5.27}, "d_band_centre_of_the_bonded_atoms_when_clean_eV": -1.77, "largest_move_of_a_slab_atom_Å": 0.11, "wavenumbers_cm-1": "204 244 273 424 508 702 1032 1281 2983", "poses_and_their_eV_above_it_on_the_structures_mesh": [["C to 2 Rh; N to 2 Rh", 0.0], ["C to 2 Rh; N to 2 Rh", 0.03], ["C to 3 Rh; N to 3 Rh", 0.2]], "structure_Å": "C1 0.00 0.00 1.66; H2 0.47 0.40 2.57; N3 -0.60 -1.16 1.63; Rh(s) 0.89 -1.22 0.11; Rh(s) -0.47 1.17 0.09; Rh(s) -1.86 -1.24 0.10"}, "run_times": ["a search for a fragment's poses with the learned potential PET-MAD (67 atoms): 123 s on 16 vCPUs (Intel Xeon).", "relaxations with a learned potential, and not DFT (67 atoms): 6 s on one shared H100.", "rev-vdW-DF2 relaxation of a slab, 6 runs (64 to 67 atoms): 27 to 135 s each on 16 vCPUs (AMD EPYC).", "rev-vdW-DF2 single point on a slab, with a search for lower electronic states, 3 runs (64 to 67 atoms): 21 to 285 s each on 16 vCPUs (AMD EPYC).", "r²SCAN+rVV10 single point on a slab, with a search for lower electronic states, 2 runs (64 to 67 atoms): 103 to 113 s each on 16 vCPUs (AMD EPYC).", "optB88-vdW single point on a slab, with a search for lower electronic states, 2 runs (64 to 67 atoms): 42 to 43 s each on 16 vCPUs (AMD EPYC).", "RPBE single point on a slab, with a search for lower electronic states, 2 runs (64 to 67 atoms): 26 to 30 s each on 16 vCPUs (AMD EPYC).", "rev-vdW-DF2 force constants of an adsorbate by finite differences in the DFT code (67 atoms): 210 s on 16 vCPUs (AMD EPYC)."]}